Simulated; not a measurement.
{"material": "amorphous Nb₅₉Ti₃₂Ge₉ oxide", "family": "optical oxide films and glasses", "design": {"base": "Nb", "second": "Ge", "second_percent": 9, "third": "Ti", "third_percent": 32, "fourth": null, "fourth_percent": 0}, "nominal_atomic_percent": {"Ge": 2.73, "Nb": 17.91, "O": 69.65, "Ti": 9.71}, "method": "One cell of this glass, which learned potentials quenched from the melt and DFT then relaxed. One cell's values scatter about the glass's. Springs kept the hot anions from pairing. So fast a quench leaves more disorder than a real glass has, and the composition may really crystallise or unmix. VASP then calculated the cells in r²SCAN+rVV10 at one k-point, without spin. A cell counts as relaxed if no force is over 0.15 eV/Å. A learned potential proposes how the ions follow a strain or a field, and directions in which it slides are pinned. That can leave one cell's modulus a fifth too high. The moduli are Voigt's averages, an upper bound. Neighbours are counted within 1.32 times the cation's usual distance to its three nearest anions, and their means are over the cations. The mean bond length averages each kind of bond's median. The formation energy is from the elements' crystals and molecules, whose runs had their own cutoff and k-meshes, with no correction. The electrons' responses are plain r²SCAN's. The spectrum is of independent electrons on a finer mesh, with the empty bands raised by HSE06's shift. Tauc's line is fitted where α is 30,000 to 200,000 per cm, and no gap is given where it ends well below the cells' lowest transitions. The index is at 633 nm, from ε∞ in a finite field, with that spectrum's dispersion.", "check_against_measurements": {"summary": "Against measurements on dense films and bulk glasses of oxides and oxynitrides, this method's mean error, and its root-mean-square error in a change, were: density 1% low and 5% (45 cases); Young's modulus 18% low and 21% (29 cases); index 1% high and 3% (34 cases); dielectric constant κ 3% low and 37% (76 cases); Tauc gap 13% low and 23% (31 cases, and 1 with no value). Over amorphous materials of all sorts, they were 1% high and 2% for 50 bond lengths, and 1% high and 13% for 53 coordination numbers. No formation energy or thermal conductivity was compared.", "properties": {"density": {"bar": "met", "least_change_taken_as_resolved": "12%"}, "Young's modulus": {"bar": "missed, with an error in a change of 21% (23% among films), against a bar of 11% and 64% for predicting no change", "least_change_taken_as_resolved": "26%"}, "refractive index": {"bar": "missed, with an error in a change of 4.1% among films, against a bar of 3.5% and 19% for predicting no change", "least_change_taken_as_resolved": "7%"}, "dielectric constant κ": {"bar": "missed, with an error in a change of 37% (45% among films), against a bar of 15% and 90% for predicting no change", "least_change_taken_as_resolved": "57%"}, "Tauc gap": {"bar": "missed, with an error in a change of 23%, against a bar of 9% and 39% for predicting no change", "least_change_taken_as_resolved": "26%"}, "mean bond length": {"bar": "missed, with an error in a change of 2.7% among films, against a bar of 2% and 22% for predicting no change", "least_change_taken_as_resolved": "4%"}, "mean coordination number": {"bar": "missed, with an error in a change of 13% (15% among films), against a bar of 10% and 69% for predicting no change", "least_change_taken_as_resolved": "17%"}}}, "atoms_in_the_cell": {"Ge": 2, "Nb": 18, "O": 69, "Ti": 10}, "density_g_per_cm3": 4.215, "youngs_modulus_gpa": 80.645, "mean_coordination": 5.533, "mean_bond_length_angstrom": 1.931, "formation_energy_ev_per_atom": -2.901, "static_dielectric_constant": 23.404, "refractive_index": 2.224, "tauc_gap_ev": 4.206, "bulk_modulus_gpa": 62.357, "shear_modulus_gpa": 31.393, "electronic_dielectric_constant": 4.681, "hse06_gap_between_levels_at_gamma_ev": 4.278, "failures": [], "structure_from_the_learned_potential": {"cubic_cell_side_angstrom": 11.142, "positions_angstrom": {"Ge": [[8.805, 7.784, 2.8], [1.733, 10.136, 7.076]], "Nb": [[2.335, 5.288, 3.264], [9.031, 1.116, 10.618], [6.448, 1.204, 4.053], [6.121, 2.754, 8.839], [4.716, 10.248, 1.843], [2.893, 7.775, 9.353], [8.916, 7.323, 10.091], [4.964, 3.943, 5.311], [0.104, 2.654, 2.342], [5.725, 5.905, 10.432], [0.483, 9.775, 10.191], [1.929, 6.089, 6.52], [5.443, 7.252, 2.922], [7.546, 9.966, 6.618], [6.04, 9.326, 9.818], [3.057, 0.479, 4.891], [8.2, 5.257, 7.789], [5.158, 6.927, 6.384]], "O": [[2.543, 2.346, 8.942], [1.361, 4.847, 4.972], [1.78, 8.426, 10.731], [1.079, 4.46, 7.295], [2.104, 9.771, 5.391], [5.04, 1.262, 8.709], [6.091, 8.971, 2.306], [1.691, 3.732, 2.389], [2.212, 2.109, 6.045], [8.329, 10.961, 0.6], [0.267, 7.133, 6.383], [6.665, 10.833, 5.237], [1.121, 3.986, 10.315], [11.13, 10.305, 0.762], [8.148, 1.004, 3.325], [0.239, 11.01, 6.962], [9.986, 7.17, 3.951], [8.621, 0.371, 7.021], [7.511, 1.967, 9.927], [10.883, 0.642, 2.843], [9.361, 7.102, 1.254], [8.767, 5.721, 6.071], [7.682, 8.549, 10.711], [4.142, 9.193, 9.36], [4.635, 1.454, 5.144], [5.91, 7.476, 9.398], [6.204, 5.828, 7.468], [2.249, 7.016, 4.548], [10.294, 4.257, 1.778], [9.793, 10.962, 9.419], [11.04, 2.858, 4.172], [9.677, 1.884, 1.079], [7.44, 3.476, 7.683], [6.9, 10.225, 8.475], [1.167, 6.258, 2.032], [2.096, 1.022, 3.451], [1.182, 1.683, 0.868], [5.499, 0.794, 2.506], [3.46, 7.503, 7.245], [10.556, 2.086, 9.528], [4.699, 7.854, 4.579], [10.545, 2.452, 6.823], [3.989, 10.318, 3.846], [5.556, 10.414, 0.124], [3.007, 10.752, 1.213], [10.292, 8.511, 9.733], [7.663, 5.623, 9.947], [8.915, 8.889, 5.982], [3.177, 0.035, 7.08], [6.542, 3.002, 4.542], [5.401, 4.0, 10.014], [5.889, 6.347, 1.014], [8.982, 9.501, 2.851], [3.691, 5.303, 6.281], [3.804, 6.376, 10.199], [1.617, 6.395, 8.56], [7.325, 7.015, 3.287], [3.788, 8.406, 2.241], [4.819, 3.189, 7.182], [9.83, 4.682, 8.447], [1.415, 9.396, 2.917], [3.974, 5.907, 2.67], [10.607, 6.047, 10.489], [6.239, 8.45, 6.643], [3.676, 3.815, 4.098], [5.738, 5.617, 4.886], [1.501, 9.038, 8.355], [8.657, 7.195, 8.24], [1.309, 0.216, 9.664]], "Ti": [[2.794, 8.637, 3.851], [1.341, 10.945, 2.019], [9.76, 7.248, 5.731], [0.416, 5.015, 9.092], [0.729, 3.163, 5.834], [9.245, 0.03, 2.221], [3.542, 1.814, 7.653], [10.189, 0.93, 7.756], [10.784, 5.855, 1.18], [1.148, 2.07, 10.21]]}}, "structure_relaxed_by_dft": {"cubic_cell_side_angstrom": 11.024, "positions_angstrom": {"Ge": [[8.09, 8.109, 2.371], [1.739, 9.981, 6.928]], "Nb": [[2.32, 5.19, 3.247], [8.882, 1.026, 10.637], [6.476, 1.265, 4.138], [6.13, 2.762, 8.84], [4.858, 10.151, 1.79], [3.063, 7.715, 9.253], [8.79, 6.942, 9.996], [4.939, 3.972, 5.351], [0.122, 2.618, 2.395], [5.411, 5.788, 10.439], [0.38, 9.53, 9.874], [1.81, 6.061, 6.484], [5.449, 6.977, 2.958], [7.597, 9.781, 6.522], [5.943, 9.199, 9.541], [3.083, 0.515, 4.793], [8.007, 5.431, 7.498], [4.985, 7.008, 6.232]], "O": [[2.604, 2.185, 8.941], [1.317, 4.796, 4.94], [1.83, 8.388, 10.539], [0.872, 4.521, 7.283], [2.149, 9.664, 5.221], [5.149, 1.203, 8.531], [6.409, 8.769, 2.216], [1.718, 3.632, 2.348], [2.217, 2.127, 6.019], [8.319, 10.717, 0.824], [0.269, 7.157, 6.094], [6.616, 10.705, 5.243], [1.05, 3.88, 10.166], [0.175, 10.161, 0.585], [8.259, 1.112, 3.628], [0.207, 10.74, 6.674], [10.003, 6.829, 3.42], [8.715, 0.194, 6.918], [7.329, 1.9, 10.062], [10.927, 0.523, 2.815], [8.913, 7.224, 1.071], [8.874, 5.586, 5.853], [7.379, 8.224, 10.357], [4.021, 9.366, 9.183], [4.658, 1.503, 5.169], [5.248, 7.296, 9.167], [6.13, 5.64, 7.008], [2.33, 6.949, 4.464], [10.199, 4.263, 2.0], [9.501, 10.717, 9.403], [10.931, 2.736, 4.226], [9.554, 1.845, 1.237], [7.477, 3.504, 7.783], [6.919, 10.168, 8.349], [1.203, 6.171, 2.047], [2.18, 1.076, 3.333], [1.18, 1.613, 0.791], [5.734, 0.763, 2.504], [3.331, 7.556, 7.127], [10.272, 2.034, 9.595], [4.709, 7.955, 4.535], [10.51, 2.332, 6.976], [4.068, 10.292, 3.749], [5.649, 10.223, 0.063], [3.225, 10.754, 1.18], [10.113, 8.222, 9.45], [7.308, 5.588, 9.799], [8.757, 8.577, 5.677], [3.178, 0.0, 6.953], [6.536, 3.092, 4.602], [5.209, 3.916, 10.003], [5.902, 6.27, 1.098], [9.039, 9.404, 3.026], [3.605, 5.315, 6.276], [3.532, 6.21, 10.432], [1.653, 6.365, 8.534], [7.345, 6.862, 3.4], [4.047, 8.341, 2.176], [4.772, 3.227, 7.197], [9.614, 5.282, 8.659], [1.571, 9.235, 2.693], [3.953, 5.772, 2.586], [10.513, 6.023, 10.794], [6.097, 8.381, 6.729], [3.656, 3.754, 4.146], [5.527, 5.698, 4.63], [1.511, 8.868, 8.21], [8.148, 7.218, 8.056], [0.922, 0.223, 9.123]], "Ti": [[2.855, 8.564, 3.773], [1.435, 10.825, 1.855], [9.731, 7.081, 5.168], [0.356, 5.2, 9.244], [0.699, 3.126, 5.9], [9.192, 0.1, 2.423], [3.6, 1.745, 7.605], [10.253, 0.751, 7.823], [10.462, 6.018, 1.736], [1.08, 2.038, 10.06]]}}, "run_times": ["melt and quench on the learned potential PET-MAD-S 1.6 (with VASP's single points, to correct its pressure), 6 runs (99 to 102 atoms): 12,163 to 13,301 s each on 4 vCPUs (AMD EPYC).", "r²SCAN+rVV10 relaxation in VASP, 6 runs (99 to 102 atoms): 590 to 6,457 s each on 16 vCPUs (AMD EPYC).", "r²SCAN response to a field in VASP, 4 runs (99 to 102 atoms): 2,858 to 5,239 s each on 16 vCPUs (AMD EPYC).", "r²SCAN+rVV10 force constants in VASP, 4 runs (99 to 102 atoms): 1,284 to 1,842 s each on 16 vCPUs (AMD EPYC).", "r²SCAN+rVV10 elastic constants in VASP, 6 runs (99 to 102 atoms): 1,847 to 3,313 s each on 16 vCPUs (AMD EPYC).", "HSE06 levels in VASP, 4 runs (99 to 102 atoms): 208 to 607 s each on 16 vCPUs (AMD EPYC, Intel Xeon).", "r²SCAN optical spectrum in VASP, 4 runs (99 to 102 atoms): 857 to 1,585 s each on 16 vCPUs (AMD EPYC, Intel Xeon).", "r²SCAN response to a field in VASP (again, by damped steps, as the Born charges had missed their sum rule), 3 runs (99 to 102 atoms): 3,421 to 7,764 s each on 16 vCPUs (AMD EPYC, Intel Xeon)."]}